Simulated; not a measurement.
{"series": "Loss of a proton from Ti(III) with 1 × L, at a net charge of +2", "what_changes": "the ligand L", "about": "These values are gathered from the members' own records, and the series may have further members that aren't given here. A pair of members is compared in the methods that have both. The methods disagree on it if two put it in opposite orders, each by more than any stated margin, and it's otherwise too close to tell if one is within that margin. Signs are counted likewise. A percentage is null where the mean size is within the margin. Agreement between methods doesn't show that they're right.", "quantities": [{"quantity": "pKa, with 12 outer waters", "methods_and_checks": ["Single points in def2-TZVPD and SMD water, with any CCSD(T) in a local approximation (DLPNO) and near its basis limit, on B3LYP-D4's structures and vibrations of the lowest forms that a learned potential proposed, at 25 °C. Any CCSD(T) has ωB97M-V's outer waters. All methods share their arrangements, which scatter by about 6 kJ/mol a solute, so small differences between members may be chance. Against 183 pKa values of complexes and oxoacids that were measured, or follow from measured constants, ωB97M-V's values with 12 outer waters were 1.6 powers of ten off on average (26% of their mean size), with a mean error of −0.3. The other methods' average misses were: PBE0-D3(BJ) 2.2, r²SCAN-D4 2.6, CCSD(T) 2.1 (on 81). Between like-charged cases that differ only in the ion or the ligand, the 1548 changes were off by 55% of their measured mean size, and 90% of the 1221 of a power of ten or more had the right sign. Within one oxidation state, the 563 changes were off by 80% of their measured mean size, and 85% of the 362 of a power of ten or more had the right sign. The check of ωB97M-V, whose marks were 2 powers of ten, 50% and 85%, was missed. "], "members": [{"member": "chloride", "note": "[TiCl(H₂O)₅]²⁺ ⇌ [TiCl(OH)(H₂O)₄]⁺ + H⁺.", "ωB97M-V": 0.2, "PBE0-D3(BJ)": -0.6, "r²SCAN-D4": -1.8}, {"member": "fluoride", "note": "[TiF(H₂O)₅]²⁺ ⇌ [TiF(OH)(H₂O)₄]⁺ + H⁺.", "ωB97M-V": 3.6, "PBE0-D3(BJ)": 2.5, "r²SCAN-D4": 1.0}], "agreement": {"margin": 0.5, "all methods": {"on_each_member's_sign": {"agree": 1, "disagree": 0, "too_close_to_tell": 1}, "on_each_pair's_order": {"agree": 1, "disagree": 0}}, "PBE0-D3(BJ) against ωB97M-V": {"on_each_member's_sign": {"agree": 1, "disagree": 0, "too_close_to_tell": 1}, "on_each_pair's_order": {"agree": 1, "disagree": 0}, "mean_difference": -0.95, "mean_absolute_difference_as_percent_of_the_mean_size": 50.0, "mean_absolute_difference_in_changes_between_members_as_percent_of_their_mean_size": 8.8}, "r²SCAN-D4 against ωB97M-V": {"on_each_member's_sign": {"agree": 1, "disagree": 0, "too_close_to_tell": 1}, "on_each_pair's_order": {"agree": 1, "disagree": 0}, "mean_difference": -2.3, "mean_absolute_difference_as_percent_of_the_mean_size": 121.1, "mean_absolute_difference_in_changes_between_members_as_percent_of_their_mean_size": 17.6}}}, {"quantity": "pKa, with no outer waters", "methods_and_checks": ["Single points in def2-TZVPD and SMD water, with any CCSD(T) in a local approximation (DLPNO) and near its basis limit, on B3LYP-D4's structures and vibrations of the lowest forms that a learned potential proposed, at 25 °C. Each species' form was chosen by ωB97M-V, allowing for outer waters, and so needn't be its lowest without them, or in another method. Against 184 pKa values of complexes and oxoacids that were measured, or follow from measured constants, ωB97M-V's values with no outer waters were 3.7 powers of ten off on average (61% of their mean size), with a mean error of −1.6. The other methods' average misses were: PBE0-D3(BJ) 3.7, r²SCAN-D4 3.6, LC-ωPBE-D3(BJ) 3.8, CCSD(T) 4.3 (on 98). Between like-charged cases that differ only in the ion or the ligand, the 1583 changes were off by 91% of their measured mean size, and 87% of the 1256 of a power of ten or more had the right sign. Within one oxidation state, the 564 changes were off by 118% of their measured mean size, and 85% of the 363 of a power of ten or more had the right sign. The check of ωB97M-V, whose marks were 2 powers of ten, 50% and 85%, was missed. "], "members": [{"member": "chloride", "note": "[TiCl(H₂O)₅]²⁺ ⇌ [TiCl(OH)(H₂O)₄]⁺ + H⁺.", "ωB97M-V": -4.1, "PBE0-D3(BJ)": -1.4, "r²SCAN-D4": -3.1, "LC-ωPBE-D3(BJ)": -1.3}, {"member": "fluoride", "note": "[TiF(H₂O)₅]²⁺ ⇌ [TiF(OH)(H₂O)₄]⁺ + H⁺.", "ωB97M-V": 0.3, "PBE0-D3(BJ)": 3.0, "r²SCAN-D4": 1.2, "LC-ωPBE-D3(BJ)": 3.5}], "agreement": {"margin": 0.5, "all methods": {"on_each_member's_sign": {"agree": 1, "disagree": 0, "too_close_to_tell": 1}, "on_each_pair's_order": {"agree": 1, "disagree": 0}}, "PBE0-D3(BJ) against ωB97M-V": {"on_each_member's_sign": {"agree": 1, "disagree": 0, "too_close_to_tell": 1}, "on_each_pair's_order": {"agree": 1, "disagree": 0}, "mean_difference": 2.7, "mean_absolute_difference_as_percent_of_the_mean_size": 122.7, "mean_absolute_difference_in_changes_between_members_as_percent_of_their_mean_size": 0.0}, "r²SCAN-D4 against ωB97M-V": {"on_each_member's_sign": {"agree": 1, "disagree": 0, "too_close_to_tell": 1}, "on_each_pair's_order": {"agree": 1, "disagree": 0}, "mean_difference": 0.95, "mean_absolute_difference_as_percent_of_the_mean_size": 43.2, "mean_absolute_difference_in_changes_between_members_as_percent_of_their_mean_size": 2.3}, "LC-ωPBE-D3(BJ) against ωB97M-V": {"on_each_member's_sign": {"agree": 1, "disagree": 0, "too_close_to_tell": 1}, "on_each_pair's_order": {"agree": 1, "disagree": 0}, "mean_difference": 3.0, "mean_absolute_difference_as_percent_of_the_mean_size": 136.4, "mean_absolute_difference_in_changes_between_members_as_percent_of_their_mean_size": 9.1}}}]}